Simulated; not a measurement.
{"formula": "Lu2SiO5", "space_group": "C2/c", "property": "effective masses", "method": {"name": "r²SCAN without spin–orbit coupling or phonons, as the bare bands' conductivity masses, averaged over each edge's carriers at 300 K", "program": "The DFT code and BoltzTraP2 26.3.1"}, "notes": ["A carrier's mass is the harmonic mean over directions.", "The distance to the next band is the least at one k-point, among the states within 0.1 eV of the edge.", "r²SCAN puts lutetium's filled 4f level too high, so it may form the valence top here or mix into it, where a real crystal's doesn't.", "Values are capped at 50 mₑ. A heavier mass is only rough, and the interpolation's noise can make it far too light.", "The remaining notes are on the crystal's structure and ground state.", "The gap in r²SCAN is typically 20 to 30% too narrow, by our tests."], "caution": "Some of these results are doubtful; see the notes after them.", "values": {"electron_mass_mₑ": 0.48, "electron_masses_by_direction_mₑ": {"at 14° from c": 0.48, "along b": 0.49, "at 14° from the normal to the bc plane": 0.49}, "electron_density_of_states_mass_mₑ": 0.47, "effective_density_of_conduction_states_at_300_K_per_cm3": 8.2e+18, "conduction_bottom_at": "Γ", "distance_to_the_next_conduction_band_eV": 0.96, "hole_mass_mₑ": 4.0, "hole_masses_by_direction_mₑ": {"along c": 1.4, "normal to the bc plane": "over 50", "along b": "over 50"}, "hole_density_of_states_mass_mₑ": 9.7, "effective_density_of_valence_states_at_300_K_per_cm3": 7.5e+20, "valence_top_at": "Γ", "distance_to_the_next_valence_band_eV": 0.16}, "structure": {"cell": {"a": 14.257, "b": 6.641, "c": 10.224, "beta": 122.17}, "sites": [["Lu", "8f", 0.0371, 0.2438, 0.4674], ["Lu", "8f", 0.1408, 0.1225, 0.8371], ["Si", "8f", 0.1823, 0.4077, 0.3067], ["O", "8f", 0.0178, 0.0969, 0.8977], ["O", "8f", 0.0888, 0.4919, 0.1368], ["O", "8f", 0.1203, 0.2108, 0.3249], ["O", "8f", 0.2018, 0.15, 0.6769], ["O", "8f", 0.202, 0.4282, 0.9367]], "relaxed_in": "r²SCAN", "starting_structure": "a measured one from the Crystallography Open Database"}, "ground_state": {"method": "r²SCAN", "program": "dft", "energy_above_hull_meV_per_atom": 0, "magnetic_order": "none"}, "notes_on_the_results": {"notes": ["Holes, whose edge lies at Γ: 1.35 mₑ along c, 150 normal to the bc plane and 180 along b, with a harmonic mean of 3.99. Their density-of-states mass, with all bands and valleys, is 9.65 mₑ. At the edge's own wavevector, the next band lies 0.29 eV lower. Among the states within 0.1 eV of the edge, that vertical distance falls to about 0.16 eV.", "The remaining notes are on the crystal's structure and ground state.", "An estimate puts this formula's other structure higher. It rests on a stored DFT result in the DFT code's r²SCAN."], "on_the_method": {"known_error": "We have no test on bands as narrow as its holes', whose masses depend strongly on the functional, and whose real carriers often hop as small polarons, while in our tests the electrons' masses of 12 semiconductors were 8% off HSE06's."}}, "run_times": {"this_property": ["r²SCAN single point with band energies, 5 runs (32 atoms, 30 k-points): from 42 s (bands at 50 k-points) to 2.7 min (bands at 320 k-points) on 16 vCPUs (AMD EPYC), summing to 8.9 min.", "BoltzTraP2, band interpolation and Boltzmann transport (32 atoms, 8 bands, 562 irreducible k-points): 5 s on 4 vCPUs (AMD EPYC).", "Together these used 2.4 vCPU-hours."]}}